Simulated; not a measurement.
{"formula": "TiVNi", "space_group": "P4/nmm", "property": "magnetic ordering temperature, exchange couplings and magnons", "method": {"name": "r²SCAN linear response, with a classical Monte Carlo", "program": "The DFT code and UppASD 6.0.2"}, "notes": ["The spins are turned slightly, with all the electrons free to relax, and the energy is mapped on E = −Σ J e·e over pairs of unit vectors, so a positive J favours parallel spins.", "The model leaves out anisotropy, which can hold a collinear order against a small gain.", "The Curie–Weiss temperature is much rougher than an ordering temperature, and can have the wrong sign where couplings compete.", "A coupling's neighbours are the number of such pairs that an atom of its first site has, on average."], "caution": "Some of these results are doubtful; see the notes after them.", "values": {"neel_temperature_K": null, "mean_field_temperature_K": null, "curie_weiss_temperature_K": -293, "model_keeps_the_order": false, "magnon_bandwidth_meV": null, "mean_spins_with_what_they_induce_μB": {"V": 0.7}, "chief_couplings": [{"pair": "V–V", "distance_Å": 2.49, "neighbours": 2, "spins": "parallel", "J_meV": -18.4}, {"pair": "V–V", "distance_Å": 2.49, "neighbours": 2, "spins": "opposed", "J_meV": -10.7}, {"pair": "V–V", "distance_Å": 3.09, "neighbours": 4, "spins": "opposed", "J_meV": -9.9}, {"pair": "V–V", "distance_Å": 4.37, "neighbours": 4, "spins": "parallel", "J_meV": 1.5}, {"pair": "V–V", "distance_Å": 5.03, "neighbours": 4, "spins": "opposed", "J_meV": 2.9}, {"pair": "V–V", "distance_Å": 5.03, "neighbours": 4, "spins": "parallel", "J_meV": 1.1}, {"pair": "V–V", "distance_Å": 6.91, "neighbours": 4, "spins": "opposed", "J_meV": -0.6}, {"pair": "V–V", "distance_Å": 6.91, "neighbours": 4, "spins": "opposed", "J_meV": -0.1}, {"pair": "V–V", "distance_Å": 7.97, "neighbours": 4, "spins": "opposed", "J_meV": 0.9}, {"pair": "V–V", "distance_Å": 7.97, "neighbours": 4, "spins": "parallel", "J_meV": -0.1}, {"pair": "V–V", "distance_Å": 13.82, "neighbours": 8, "spins": "parallel", "J_meV": -0.16}, {"pair": "V–V", "distance_Å": 13.82, "neighbours": 8, "spins": "half opposed", "J_meV": -0.01}]}, "structure": {"origin_choice": 2, "cell": {"a": 3.092, "c": 8.417}, "sites": [["Ti", "2c", 0.25, 0.25, 0.227], ["V", "2c", 0.25, 0.25, 0.5708], ["Ni", "2c", 0.25, 0.25, 0.9162]], "relaxed_in": "r²SCAN", "starting_structure": "a calculated one from the Alexandria database"}, "ground_state": {"method": "r²SCAN", "program": "dft", "energy_above_hull_meV_per_atom": null, "magnetic_order": "antiferromagnetic"}, "notes_on_the_results": {"notes": ["The state that began with all its spins parallel has lost its moments, and lies 4.8 meV per spin above this order in r²SCAN, which is far less than parallel spins do in the model. So its spins don't follow the model, and none of these values can be relied on.", "In this calculation it is a metal.", "All of one atom's couplings add up to: V +25.6 meV. In such a sum each counts as positive where it favours this order. The model fades them out between 12 and 24 Å, and each sum is of the faded ones, though the chief couplings are given whole. Pairs that the crystal's symmetry relates have different couplings in this order, which no Heisenberg model on a rigid lattice would give. The couplings are therefore averaged, and then add up to: V +48.3 meV. In the model, parallel spins lie 62 meV per spin above this order, with the structure held.", "Cooled in UppASD, the model ends in another collinear order, 1.2 meV per spin below this order. That gain is 4.7% of the cooled state's energy. In that state the V–V pairs at 2.49 Å that are opposed in this order have a mean cosine of +1.00, and the V–V pairs at 2.49 Å that are parallel in this order have a mean cosine of −1.00. That is for the averaged couplings. With those that were calculated, a small turn lowers this order's energy markedly, so a canted state or another order may lie lower.", "In a classical Monte Carlo (UppASD) the cooled state orders at 100 K, against 196 K in mean field. Since that state isn't the collinear order that was calculated, neither of its temperatures is given as a value. Couplings from small turns may not hold so far from the calculated order, so they suggest only that turning some spins would lower it. In one direction its order has next to no stiffness, since its layers or chains are hardly coupled or since couplings cancel, and a lone layer or chain of such spins never quite orders. So the Monte Carlo's figure is only an estimate: the temperature at which the order spreads across the finite sample that was simulated, or across one of its layers. Whether and where the real crystal orders would depend on its anisotropy and on quantum fluctuations, which are left out.", "The response is on a k-mesh of 512 points, with a smearing of 0.1 eV.", "A metal's distant couplings converge slowly. In our test on 142 metals of up to 16 atoms, by the force theorem, a k-mesh 1.5 times as fine, with the couplings faded out by 36 Å, changed the mean-field temperature by a median 1%. It changed those stiffnesses and magnon speeds that we would give as values by a median 3%, and one in ten by over 14%, and it reversed the order's stability against small turns in 9 of the metals.", "The remaining notes are on the crystal's structure and ground state.", "The energy above the hull isn't given, since it didn't pass our checks.", "Only some starts reach its moments, and DFT often gives such a metal moments that the real one lacks, so this one's may not be real."]}, "run_times": {"this_property": ["r²SCAN single point (12 atoms, 100 k-points, spin-polarised, light settings): 19 s on 4 vCPUs (Intel Xeon).", "r²SCAN single point with exchange couplings (12 atoms, 512 k-points, spin-polarised): 9.3 min on 16 vCPUs (Intel Xeon).", "UppASD, classical Heisenberg Monte Carlo temperature scan with the model's ground state (4 spins and 2,864 couplings per cell, supercells of some thousands of spins): 7.5 min on 4 vCPUs (AMD EPYC).", "Together these used 3.0 vCPU-hours."]}}